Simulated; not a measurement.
{"formula": "NaMoH2F8", "space_group": "Cccm", "property": "magnetic ground state among collinear orders", "method": {"name": "r²SCAN+U (U = 2.7 eV on Mo)", "program": "dft", "known_error": "On oxides and halides with a U in our tests, it told rightly whether a magnet has a net moment or is an antiferromagnet in 158 of 184, missed measured ordered moments by 0.3 μB on average, and gave an order to 10 of 11 that really have none. Its competing phases and elements may have used any of our builds. Put on one zero, their energies agreed within 0.13 meV per atom in nine of ten, but about one magnetic run in fifty ended in another state."}, "notes": ["The moments are spins alone, and a site's is that within a sphere whose radius is about 0.4 of its atom's shortest bond. That holds only a third to three quarters of a 4d or 5d ion's spin.", "The gap in r²SCAN+U may be too narrow, but a U on Mo or W can also open a gap in a crystal that is really a metal.", "A U can give moments to a compound with one d electron that really has none, as it does the metal SrVO₃, and VO₂, whose ions really pair."], "caution": "Some of these results are doubtful; see the notes after them.", "values": {"magnetic_order": "antiferromagnetic", "kind_of_order_is_decided_in_this_method": false, "net_moment_μB_per_formula_unit": 0.0, "site_moments_μB": {"Mo": [0.53, -0.53]}, "list_of_orders": [{"order": "the ground state's order (spins opposed in all of the Mo–Mo pairs at 5.08 Å and none at 6.99 Å)", "energy_meV_per_magnetic_atom": -0.1}, {"order": "spins opposed in all of the Mo–Mo pairs at 5.08 Å and all at 6.99 Å", "energy_meV_per_magnetic_atom": -0.1}, {"order": "spins opposed in half of the Mo–Mo pairs at 5.08 Å and none at 6.99 Å", "energy_meV_per_magnetic_atom": -0.1}, {"order": "spins opposed in half of the Mo–Mo pairs at 5.08 Å and all at 6.99 Å", "energy_meV_per_magnetic_atom": -0.1}, {"order": "parallel spins", "energy_meV_per_magnetic_atom": 0}]}, "structure": {"cell": {"a": 6.306, "b": 12.467, "c": 7.968}, "sites": [["Na", "4a", 0, 0, 0.25], ["Mo", "4e", 0.25, 0.25, 0], ["H", "8l", 0.2157, 0.6189, 0], ["F", "8l", 0.045, 0.7117, 0], ["F", "8l", 0.1872, 0.9397, 0], ["F", "16m", 0.2064, 0.1487, 0.1704]], "relaxed_in": "r²SCAN+U (U = 2.7 eV on Mo)", "starting_structure": "a calculated one from the Open Quantum Materials Database"}, "ground_state": {"method": "r²SCAN+U", "program": "dft", "energy_above_hull_meV_per_atom": 0}, "notes_on_the_results": {"notes": ["By their coarse meshes of k-points, the list's energies can be several meV off.", "The lowest orders that were compared lie within 1 meV per magnetic atom of each other, so in this method the crystal would order only below about 10 K, if at all, unless other pairs of spins couple more strongly.", "The magnetic order is undecided, since the lowest states are too close to rank with confidence. One of them has a net moment of 1.0 μB per formula unit, and the values are for another. Spins are opposed in all of the Mo–Mo pairs at 5.08 Å and in none at 6.31 Å. The spins form alternating (001) layers, 4.0 Å apart.", "This is the lowest state found from 14 collinear starts. The list's distances and energies, per Mo, are from rougher runs with fewer k-points, on the structure relaxed from parallel spins. With the full k-points, and relaxed only where that promised a gain, this state lies 0.1 meV per Mo below parallel spins. Relaxing this order promised next to no gain, so its structure is the one to which the parallel start relaxed. The gap depends on the order: in r²SCAN+U and on the same k-points, another state, with a net moment of 1.0 μB per formula unit, has a gap that is 0.08 eV narrower. The list leaves out further states, from 0.0 up.", "The electrons with a U may settle in several states, and this is the lowest that a search found in this cell."]}}